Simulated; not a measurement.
{"formula": "Ag3Ga11", "space_group": "Cm", "property": "band gap", "method": {"name": "HSE06, without phonons or spin–orbit coupling", "program": "dft", "known_error": "In our tests HSE06 closed several narrow gaps, of up to 0.3 eV, and an optical one of 0.75 eV. A zero can also be false where the real crystal has a lower symmetry."}, "caution": "The crystal's structure or ground state is in some doubt; see the notes after the results.", "values": {"band_gap_eV": 0.0}, "structure": {"cell": {"a": 10.527, "b": 8.458, "c": 6.451, "beta": 112.12}, "sites": [["Ag", "2a", 0, 0, 0], ["Ag", "2a", 0.3009, 0, 0.1004], ["Ag", "2a", 0.6008, 0, 0.2147], ["Ga", "2a", 0.1595, 0, 0.4426], ["Ga", "2a", 0.4259, 0, 0.7737], ["Ga", "2a", 0.7748, 0, 0.6471], ["Ga", "4b", 0.2752, 0.256, 0.3989], ["Ga", "4b", 0.2078, 0.3365, 0.9497], ["Ga", "4b", 0.4685, 0.2587, 0.2311], ["Ga", "4b", 0.5298, 0.3361, 0.6655]], "relaxed_in": "r²SCAN", "starting_structure": "a calculated one from the Open Quantum Materials Database"}, "ground_state": {"method": "r²SCAN", "program": "dft", "energy_above_hull_meV_per_atom": 95, "band_gap_eV": 0.0, "magnetic_order": "none"}, "notes_on_the_results": {"notes": ["The remaining notes are on the crystal's structure and ground state.", "The crystal's relaxation moved far from the starting structure."]}, "run_times": {"this_property": ["HSE06 single point with band energies (14 atoms, 60 k-points, bands at 12 k-points): 97 s on 16 vCPUs (Intel Xeon)."]}}